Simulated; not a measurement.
{"property": "adsorption energy", "adsorbate": "AlCl3", "adsorbate_name": "aluminium trichloride", "adsorbate_formula": "AlCl3", "surface": "bare amorphous HfO₂", "series": ["Adsorption of the methylaluminium chlorides on bare amorphous HfO₂, changing the number of Cl", "Adsorption of compounds of Al on bare amorphous HfO₂, changing the ligands", "Adsorption of AlCl3 on bare HfO₂, changing its form and face", "Adsorption of AlCl3 on amorphous HfO₂, changing how the surface is ended"], "definition": "The energy of the slab with one adsorbate, less those of the relaxed clean slab and the free adsorbate, so that a negative one means binding. It has no zero-point, thermal or spin–orbit term.", "method": "Plane-wave PAW DFT, with a dipole correction and Gaussian smearing of 0.01 eV, extrapolated to none. r²SCAN+rVV10 relaxed the slabs at a cutoff of 570 eV with the Γ point. rev-vdW-DF2, RPBE-D3, HSE06-D3 and ωB97M-V are self-consistent single points on those structures, at 510 eV (570 for ωB97M-V). D3 is the dftd3 library's, with zero damping for RPBE and Becke–Johnson damping for HSE06. The free adsorbate is in a box, at Γ. The DFT code's cutoffs are the middle of a smooth edge, and its single points have its search for lower electronic states. The slab's runs have no spin, and that with the adsorbate was tested for a magnetic state.", "slab": "The slab was cut from a glass that the learned potential PET-MAD-S 1.6 quenched from the melt, and that r²SCAN+rVV10 relaxed to zero stress. Its lower part is held, and carries three split water molecules. That potential placed the water, and annealed the slab, and r²SCAN+rVV10 then chose among several forms. Its cell has 59 O, 28 Hf and 6 H, and one adsorbate on one side, which is 0.84 per nm².", "search": "The learned potential PET-MAD with D3 and another learned potential proposed poses from 208 starts and 48 further moves. DFT took a few steps in 10 trials, and went on to relax 2. The search was for the whole molecule, and didn't look for its reactions, whose products may lie much lower. Starts were put in contact, so a barrier may lie between the gas and a structure here.", "known_errors": "Against 25 measured energies of small molecules on bare MgO, TiO₂ and ZnO, r²SCAN+rVV10 passed our check. It missed them by 0.12 eV on average (20% of their mean), always binding too strongly, and changes between like cases by 0.08 eV (23%). The other methods' errors in the energies were 9% in rev-vdW-DF2, 17% in RPBE-D3, 24% in HSE06-D3 and 19% in ωB97M-V. None of those adsorbates had Al or Cl, so this case counts as unchecked. In 76 adsorptions of molecules on silicon and, less often, its oxide and nitride, mostly weak ones, the mean differences from our values corrected to CCSD(T) were 8% (0.05 eV) for r²SCAN+rVV10, 10% for rev-vdW-DF2, 12% for ωB97M-V, 15% for RPBE-D3 and 17% for HSE06-D3. In 70 random cases, two searches that were at least as thorough as this one differed by over 0.05 eV in five (by up to 1.2 eV, or about 50%), and in a sixth only one of them found a minimum with the molecule whole. So a lower structure is missed in a few per cent or more. In 25 cases, 1.3 to 2 times the area moved the energy by 0.02 eV on average (1%), and 0.19 at most. In 27 cases on nine crystalline faces, a slab half as thick again moved it by 0.01 eV on average (1%) and 0.08 at most, but on rutile TiO₂(110) the thickness moved it by up to 0.3 eV (12%). ", "notes": ["This is one patch of 1.2 nm² of one glass, whose sites differ from each other and from other patches'.", "The energies count from a single molecule, but its vapour can be largely dimers or larger clusters, from which it would bind less strongly."], "adsorption_energy_eV": {"r²SCAN+rVV10": -3.71, "rev-vdW-DF2": -3.28, "RPBE-D3": -3.03, "HSE06-D3": -3.87, "ωB97M-V": -3.79}, "agreement": "The 5 functionals agree on the sign. They span 0.84 eV, or 23% of r²SCAN+rVV10's value.", "the_same_from_half_of_Al2Cl6_eV": {"r²SCAN+rVV10": -2.99, "rev-vdW-DF2": -2.65, "RPBE-D3": -2.46, "HSE06-D3": -3.15, "ωB97M-V": -3.1}, "log10_of_the_desorption_rate_per_s": {"about": "Only an estimate, which takes the binding energy for the barrier. Its prefactor of 1e16 per second is assumed, and could be off by two or three powers of ten. Each 0.1 eV of error in the energy is about another, and r²SCAN+rVV10 mostly binds too strongly, so the true rate is probably higher, and may lie outside the range. A reaction may come first.", "150 °C": {"r²SCAN+rVV10": -28, "range_over_the_functionals": [-30, -20]}, "300 °C": {"r²SCAN+rVV10": -17, "range_over_the_functionals": [-18, -11]}}, "in_r²SCAN+rVV10": {"geometry": {"about": "A bond here is a distance within 0.4 Å of the sum of two covalent radii, or 0.3 Å with H.", "binding": "Its Al is bonded to 1 O of the surface; 2 of its Cl are each bonded to 1 Hf of the surface.", "bonds_to_the_surface": {"adsorbate Al (which had bonds to 3 Cl) to surface O (which had bonds to 2 Hf)": {"ang": [1.73], "bond_index_ICOBI": [0.59]}, "adsorbate Cl (which had bonds to 1 Al) to surface Hf (which had bonds to 5 O)": {"ang": [2.65, 2.96], "bond_index_ICOBI": [0.45, 0.25]}}, "height_of_its_lowest_Cl_over_the_outermost_O_ang": 0.57, "its_most_changed_bonds_free_and_adsorbed_ang": {"Al–Cl": [[2.066, 2.261], [2.066, 2.172], [2.066, 2.091]]}, "angles_free_and_adsorbed_deg": {"at its bonded Al": [[120.0, 120.0, 120.0], [109.4, 111.6, 115.2]]}, "largest_move_in_the_slab_but_for_H_ang": {"Hf": 0.18}, "shortest_distance_to_its_periodic_images_ang": 7.61}, "parts_of_the_energy_eV": {"straining_the_slab": 0.83, "straining_the_adsorbate": 0.9, "joining_the_two_in_those_shapes": -5.44}, "rVV10's_term_within_the_whole_eV": -0.38, "bader_charges_e": {"net_on_the_adsorbate's_atoms": 0.09, "at_its_closest_bonds_before_and_after": {"adsorbate Al (which had bonds to 3 Cl)": [2.44, 2.5], "surface O (which had bonds to 2 Hf)": [-1.26, -1.5], "adsorbate Cl (which had bonds to 1 Al)": [-0.81, -0.79], "surface Hf (which had bonds to 5 O)": [2.67, 2.69]}}, "dipole_of_the_free_adsorbate_debye": 0.0, "shift_of_the_vacuum_level_on_adsorption_eV": 0.59, "vibrations": {"about": "Harmonic and unscaled. The slab is fixed but for atoms bonded to the adsorbate (unless 6.5 or more times as heavy as their partner), so some modes are partly the slab's. The zero-point change is with all of it fixed. The adsorbed list has only modes with over 12% of their kinetic energy on the adsorbate, so it may lack the Al–O stretching against the surface, in which mostly the slab's lighter atom moves. Modes against the surface are rough, and those under 100 cm⁻¹ aren't listed.", "free_per_cm": [626, 624, 385, 200, 146, 145], "adsorbed_per_cm": [845, 562, 498, 444, 394, 293, 256, 224, 213, 165, 145, 132, 118, 116], "change_of_zero_point_energy_on_adsorption_eV": 0.04}, "other_relaxed_structures": [{"binding": "2 of its Cl are each bonded to 1 Hf of the surface; its Al is bonded to 2 O of the surface.", "closest_bonds": ["adsorbate Cl (which had bonds to 1 Al) to surface Hf (which had bonds to 5 O), 2.50 Å", "adsorbate Al (which had bonds to 3 Cl) to surface O (which had bonds to 2 Hf), 1.86 Å"], "energy_from_the_same_zero_eV": -3.4}], "structure": {"about": "In Å, from the slab's nearest atom, with z along the outward normal.", "cell_ang": [[11.045, 0.0, 0.0], [-0.301, 10.819, 0.0], [0.0, 0.0, 32.0]], "adsorbate": ["Al -0.24 -0.83 1.50", "Cl 1.43 0.17 2.47", "Cl 0.23 -2.99 1.05", "Cl -2.06 -0.72 2.52"], "nearest_atoms_of_the_slab": ["O 0.00 0.00 0.00", "Hf -0.98 -3.68 -1.21", "Hf 1.67 1.34 -0.23", "O -2.01 -1.92 -0.78", "O 3.40 0.46 0.05", "O 0.36 -5.25 -1.20", "Hf -0.73 -0.37 -1.90", "O 0.04 -2.39 -2.38", "O 1.14 3.12 0.47", "O 3.22 -4.83 -0.30"]}}, "orbital_levels_from_the_vacuum_eV": {"about": "A thin slab's edges differ from a thick crystal's, and may be those of either face. An empty level within 1.2 eV of the vacuum is left out.", "r²SCAN+rVV10": {"clean_slab_over_the_whole_zone": {"highest_filled": -7.07, "lowest_empty": -2.8}, "free_adsorbate": {"highest_filled": -8.32, "lowest_empty": -1.8}, "with_the_adsorbate_on_the_mesh": {"highest_filled": -7.68, "lowest_empty": -3.28, "shares_of_those_on_the_adsorbate": [0.0, 0.0]}}, "HSE06": {"clean_slab_over_the_whole_zone": {"highest_filled": -7.76, "lowest_empty": -2.43}, "free_adsorbate": {"highest_filled": -9.01, "lowest_empty": -1.85}, "with_the_adsorbate_on_the_mesh": {"highest_filled": -8.4, "lowest_empty": -2.89, "shares_of_those_on_the_adsorbate": [0.0, 0.0]}}}, "runs_below": "They are those on the slab with its adsorbate, and any that ran out of memory. The references' had like inputs, and are left out with their warnings. The first steps were stopped after six on purpose, which the DFT code can call a failure.", "run_times": ["relaxations with a learned potential, and not DFT (97 atoms): 36 s on one shared H100.", "search for poses with the learned potential PET-MAD-S 1.6.0 and D3 (97 atoms): 1,551 s on 16 vCPUs (AMD EPYC).", "r²SCAN+rVV10 first steps from several poses in the DFT code, 3 runs (97 atoms): 171 to 484 s each on 8 vCPUs (AMD EPYC).", "r²SCAN+rVV10 relaxation (97 atoms): 76 s on 8 vCPUs (AMD EPYC).", "r²SCAN+rVV10 forces at displaced structures, for vibrations, in the DFT code (97 atoms): 1,849 s on 8 vCPUs (AMD EPYC).", "run in the DFT code that needed more memory: 272 s on 8 vCPUs (AMD EPYC).", "r²SCAN+rVV10 single point (97 atoms): 234 s on 16 vCPUs (AMD EPYC).", "r²SCAN+rVV10 single point (97 atoms): 280 s on 8 vCPUs (AMD EPYC).", "rev-vdW-DF2 and RPBE single points (97 atoms): 78 s on 8 vCPUs (AMD EPYC).", "HSE06 single point (97 atoms): 16 s on one H200.", "ωB97M-V single point (97 atoms): 38 s on one H100."]}